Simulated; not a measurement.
{"formula": "MnAu2(CN)8·8H2O", "space_group": "P-1", "property": "magnetic ordering temperature, exchange couplings and magnons", "method": {"name": "r²SCAN+rVV10 fit to collinear orders' energies, with a classical Monte Carlo", "program": "The DFT code and UppASD 6.0.2", "known_error": "On insulators in our tests, it came within a quarter of the measured ordering temperature for 8 of 17, and was mostly too high."}, "notes": ["These values belong to the calculated collinear order, which may well not be the real one, and another order would have others.", "The couplings are from the energies of collinear orders, with the relaxed crystal held. 12 runs were made, in cells of up to 86 atoms. The k-meshes have 12 points.", "The Curie–Weiss temperature is much rougher than an ordering temperature, and can have the wrong sign where couplings compete.", "With the same couplings, quantum spins S would have mean-field and Curie–Weiss temperatures (S + 1)/S times as large as these classical ones.", "For Cr, Mn, Fe and Ni, r²SCAN's couplings are about 1.2 to 2.2 times too strong (judging by Alaei et al., arXiv:2504.15764). Classical spins order too low, which partly hides that in the temperature.", "The values leave out spin–orbit coupling.", "The remaining notes are on the crystal's structure and ground state.", "Without a U, the gap in r²SCAN+rVV10 of a compound with moments on an open d shell can be several times too narrow.", "r²SCAN+rVV10 can choose the wrong magnetic order, or give one to a crystal that really has none."], "caution": "Some of these results are doubtful; see the notes after them.", "values": {"curie_temperature_K": null}, "structure": {"cell": {"a": 6.406, "b": 8.312, "c": 10.249, "alpha": 93.72, "beta": 104.51, "gamma": 99.54}, "sites": [["Mn", "1a", 0, 0, 0], ["Au", "1f", 0.5, 0, 0.5], ["Au", "1g", 0, 0.5, 0.5], ["C", "2i", 0.0063, 0.4248, 0.6813], ["C", "2i", 0.0984, 0.7299, 0.5891], ["C", "2i", 0.3272, 0.0077, 0.3103], ["C", "2i", 0.4519, 0.2236, 0.5525], ["O", "2i", 0.0181, 0.2654, 0.0303], ["O", "2i", 0.2671, 0.0324, 0.9074], ["O", "2i", 0.4013, 0.4518, 0.163], ["O", "2i", 0.4118, 0.7018, 0.0007], ["N", "2i", 0.0158, 0.3844, 0.7878], ["N", "2i", 0.156, 0.8628, 0.6422], ["N", "2i", 0.2312, 0.0128, 0.1997], ["N", "2i", 0.4271, 0.3536, 0.5842], ["H", "2i", 0.0206, 0.3112, 0.944], ["H", "2i", 0.1478, 0.3315, 0.0972], ["H", "2i", 0.2435, -0.0042, 0.8118], ["H", "2i", 0.262, 0.7227, 0.973], ["H", "2i", 0.3928, 0.125, 0.9355], ["H", "2i", 0.4059, 0.6181, 0.0642], ["H", "2i", 0.4727, 0.4969, 0.2567], ["H", "2i", 0.4995, 0.393, 0.1265]], "relaxed_in": "r²SCAN+rVV10", "starting_structure": "a measured one from the Crystallography Open Database"}, "ground_state": {"method": "r²SCAN+rVV10", "program": "dft", "energy_above_hull_meV_per_atom": 299, "magnetic_order": "ferromagnetic", "kind_of_order_is_decided_in_this_method": false}, "notes_on_the_results": {"notes": ["The fit is too poor for any of the figures below to be given as a value. Such a misfit comes from couplings of more than two spins, from orbitals that are filled differently in different orders, or from longer couplings than could be fitted.", "They are fitted to E = −Σ J e·e over pairs of unit vectors, so a positive J favours parallel spins. There are 3 couplings, out to 10.2 Å, which take in those of longer bonds. Of the couplings, 2 are too small to tell from none, and taken as none. The fit misses the energies by 0.05 meV per spin, where those energies span 0.16 meV per spin. The spins are Mn 5.0 μB, by the orders' net moments.", "The chief couplings in meV, each with the first atom's number of such neighbours: Mn–Mn −0.04 (2 at 8.31 Å).", "All of one atom's couplings add up to: Mn −0.08 meV.", "Cooled in UppASD, the model ends in a spiral or canted state, 0.08 meV per spin below this order. In that state the Mn–Mn pairs at 8.31 Å that are parallel in this order have a mean cosine of −1.00. The gain is under twice what the fit misses its own energies by, so it doesn't show which state is really lower.", "In a classical Monte Carlo (UppASD) it is disordered even at a twenty-fifth of the 0.29 K of mean field, so no ordering temperature or magnons are given. Its couplings of over a twentieth of the strongest join the spins only into chains. The Curie–Weiss temperature is −0.29 K.", "The remaining notes are on the crystal's structure and ground state.", "Its volume ends 7% smaller than in the measured structure from which it began. The calculation leaves out thermal and zero-point expansion.", "The magnetic order is undecided, since the lowest states are too close to rank with confidence."]}, "run_times": {"this_property": ["r²SCAN+rVV10 single point, 12 runs (86 atoms, 12 k-points, spin-polarised): 23 to 42 s each on 16 vCPUs (AMD EPYC), summing to 6.0 min.", "UppASD, classical Heisenberg Monte Carlo temperature scan with the model's ground state (1 spin and 1 coupling per cell, supercells of some thousands of spins): 18 s on 16 vCPUs (AMD EPYC).", "Together these used 1.7 vCPU-hours."]}}